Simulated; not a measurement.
{"formula": "Y2RuB10", "space_group": "Pbam", "property": "Bader charges", "method": {"name": "r²SCAN, with Bader's analysis of the density", "program": "our DFT code", "known_error": "In our tests on over 100 crystals, our DFT code's and VASP's mean charges of an element differed by 0.01 e in the median, and by about 0.3 e at most, in perchlorates, where our DFT code's match a calculation with all the electrons."}, "notes": ["Sites are numbered by element in the order of the structure's list, and are given only where an element's atoms differ by 0.05 e or more.", "A Bader charge is not an oxidation state: in a salt it's usually smaller, and in an alloy it also counts how the atoms share the space.", "Our own script averages the atoms' charges, and gives any maximum of the density on a bond between two like atoms of a non-metal or metalloid to those atoms.", "Electrons between the atoms, as in an electride, count as an atom's unless the density has a maximum there."], "values": {"mean_charges_e": {"Y": 1.96, "Ru": -0.34, "B": -0.36}, "charges_of_unlike_sites_e": {"B1": -0.32, "B2": -0.35, "B3": -0.38, "B4": -0.37}, "mean_basin_volumes_Å3": {"Y": 14.2, "Ru": 16.1, "B": 9.0}}, "structure": {"cell": {"a": 5.696, "b": 11.304, "c": 4.164}, "sites": [["Y", "4g", 0.2247, 0.3708, 0], ["Ru", "2b", 0, 0, 0.5], ["B", "4h", 0.0573, 0.1923, 0.5], ["B", "4h", 0.1204, 0.5415, 0.5], ["B", "4h", 0.1347, 0.6976, 0.5], ["B", "8i", 0.2229, 0.1186, 0.2003]], "relaxed_in": "r²SCAN", "starting_structure": "a calculated one from the Alexandria database"}, "ground_state": {"method": "r²SCAN", "program": "our DFT code", "energy_above_hull_meV_per_atom": 28, "magnetic_order": "none"}, "run_times": {"this_property": ["Our DFT code, r²SCAN single point with Bader charges (26 atoms, 324 k-points): 26 s on 16 vCPUs (AMD EPYC)."]}}